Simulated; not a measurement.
{"formula": "Zr5CoSb3", "space_group": "P6_3/mcm", "property": "magnetic ground state among collinear orders", "method": {"name": "r²SCAN", "program": "dft", "known_error": "On metals of V to Ni other than oxides and halides in our tests, it told rightly whether a magnet has a net moment or is an antiferromagnet in 82 of 96, made strong magnets' net moments 14% too large on average, and gave moments to 13 of 22 that have no magnetic order. Its competing phases and elements may have used one too. Put on one zero, their energies agreed within 0.13 meV per atom in nine of ten, but about one magnetic run in fifty ended in another state."}, "notes": ["The moments are spins alone, and a site's is that within a sphere whose radius is about 0.4 of its atom's shortest bond.", "A label such as Zr1 counts that element's sites, in the structure's order.", "The values with spin–orbit coupling rest on a further run, with no atom moved and the spins started along c. All the others leave it out.", "r²SCAN puts the magnetic metals Cr, Fe and Co too low in energy beside many of their compounds, so one that has been made can seem unstable, most of all where that element is among its competing phases.", "r²SCAN can give a metal moments that are too large, or that the real one lacks, and can choose the wrong order."], "caution": "Some of these results are doubtful; see the notes after them.", "values": {"magnetic_order": "antiferromagnetic", "kind_of_order_is_decided_in_this_method": true, "net_moment_μB_per_formula_unit": 0.0, "site_moments_μB": {"Zr1": [0.09, -0.09], "Co": [1.37, -1.37]}, "with_spin_orbit": {"sizes_of_spin_moments_μB": {"Co": 1.35}}, "without_it_on_the_same_k_points": {"sizes_of_spin_moments_μB": {"Co": 1.35}}, "list_of_orders": [{"order": "the ground state's order (spins opposed in all of the Co–Co pairs at 2.89 Å and none at 8.63 Å)", "energy_meV_per_magnetic_atom": -2.8}, {"order": "spins opposed in none of the Co–Co pairs at 2.89 Å and 2/3 at 8.63 Å", "energy_meV_per_magnetic_atom": -2.4}, {"order": "parallel spins", "energy_meV_per_magnetic_atom": 0}, {"order": "spins opposed in all of the Co–Co pairs at 2.89 Å and 2/3 at 8.63 Å", "energy_meV_per_magnetic_atom": 11.5}]}, "structure": {"cell": {"a": 8.632, "c": 5.774}, "sites": [["Zr", "4d", "1/3", "2/3", 0], ["Zr", "6g", 0.2537, 0, 0.25], ["Co", "2b", 0, 0, 0], ["Sb", "6g", 0.6097, 0, 0.25]], "relaxed_in": "r²SCAN", "starting_structure": "a calculated one from the Materials Project"}, "ground_state": {"method": "r²SCAN", "program": "dft", "energy_above_hull_meV_per_atom": 17}, "notes_on_the_results": {"notes": ["By their coarse meshes of k-points, the list's energies can be several meV off.", "Spins are opposed in all of the Co–Co pairs at 2.89 Å. The spins form alternating (001) layers, 2.9 Å apart.", "This is the lowest state found from seven collinear starts. The list's distances and energies, per Co, are from rougher runs with fewer k-points, on the structure relaxed from parallel spins. With the two compared states relaxed and with the full k-points, this state lies 7.2 meV per Co below parallel spins. The list leaves out further states, from +18.0 up."]}}